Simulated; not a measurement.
{"formula": "Sc4Ir5Al", "space_group": "P4/mmm", "property": "orbital make-up of the electronic states", "method": {"name": "r²SCAN, with Löwdin's projections of the states", "program": "our DFT code", "known_error": "In our tests on 61 crystals, our DFT code and VASP agreed within 0.05 eV on a centre and 1 point on a share nine times in ten, but another choice of orbitals often changes a share by 10 to 60% of itself, and typically moves a centre by 0.1 eV, or by 0.3 for an early metal's d and 0.7 for a metal's p."}, "notes": ["Our DFT code projects the states on free atoms' orbitals, made orthogonal by Löwdin's method, and our own script averages over energy, so counts and shares are approximate.", "A shell's centre is the mean energy of the middle 80% of its filled states, over all its element's atoms, and its marks are the means around their 10% and 90% points. Its count includes its share of the bonds, so a formally empty shell has one too.", "Energies are from the Fermi level, and states are counted down to −12 eV, or −17 for Sc 3d and Al 3p. A shell may have gaps between its marks, so its centre is a mean and needn't be a level. Weight in a distant band can pull a mark far out, and the centre too.", "Densities of states are of both spins, and are converged to about 5%, except beside narrow peaks and in dips. Those at the Fermi level are averaged over about 0.1 eV, so beside a steep edge they take in its tail.", "The rest of the states lies in shells that aren't named, such as most elements' outer s, or in no orbital, as between the atoms. Most metals' empty p shells aren't projected on, so their neighbours' counts and shares take in part of that weight.", "The d shell of Sc is wide enough to take in part of the neighbours' states, so its weight in the filled states and at the Fermi level can be too high.", "These states are calculated without spin–orbit coupling, which would split Ir 5d."], "values": {"filled_shells": {"Sc 3d": {"electrons_per_atom": 1.9, "centre_eV": -3.24, "lower_mark_eV": -5.2, "upper_mark_eV": -1.2}, "Ir 5d": {"electrons_per_atom": 8.1, "centre_eV": -3.37, "lower_mark_eV": -5.0, "upper_mark_eV": -1.9}, "Al 3p": {"electrons_per_atom": 2.2, "centre_eV": -4.83, "lower_mark_eV": -8.1, "upper_mark_eV": -1.6}}, "states_at_the_fermi_level_per_eV_per_atom": 0.16, "mean_states_per_eV_per_atom_in_ranges_from_the_fermi_level": {"−1.5 to 0 eV": 0.26, "−0.3 to 0 eV": 0.091, "0 to 0.3 eV": 0.35, "0 to 1.5 eV": 0.63}, "shares_at_the_fermi_level_percent": {"Ir 5d": 69, "Sc 3d": 11, "Al 3p": 6, "the rest": 14}, "states_at_the_fermi_level_per_eV_per_atom_of_its_element": {"Sc 3d": 0.044, "Ir 5d": 0.22, "Al 3p": 0.09}}, "structure": {"cell": {"a": 3.172, "c": 15.829}, "sites": [["Sc", "2g", 0, 0, 0.1023], ["Sc", "2g", 0, 0, 0.3068], ["Ir", "1c", 0.5, 0.5, 0], ["Ir", "2h", 0.5, 0.5, 0.2046], ["Ir", "2h", 0.5, 0.5, 0.4096], ["Al", "1b", 0, 0, 0.5]], "relaxed_in": "r²SCAN", "starting_structure": "a calculated one from the Alexandria database"}, "ground_state": {"method": "r²SCAN", "program": "our DFT code", "energy_above_hull_meV_per_atom": 23, "magnetic_order": "none"}, "notes_on_the_results": {"notes": ["Within 1.5 eV of the Fermi level the density of states, per eV and atom and averaged over about 0.1 eV, is highest (0.91) at the upper end of that range. Within 1.5 eV of the Fermi level it is lowest (0.084) at −0.10 eV."]}, "run_times": {"this_property": ["Our DFT code, r²SCAN single point with density of states (10 atoms, 363 k-points, 2,205-point k-mesh for the density of states): 9 s on 16 vCPUs (AMD EPYC)."]}}